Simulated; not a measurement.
{"formula": "ScHf2Zn9", "space_group": "R-3m", "property": "plasma frequency and Fermi velocity", "method": {"name": "r²SCAN", "program": "The DFT code and BoltzTraP2 26.3.1", "known_error": "In our tests on 28 metals, its plasma frequencies missed the measured ones by 13% in the median and were mostly too high, most of all in the magnets Fe and FeSn, at 1.7 and 2.6 times the measured."}, "notes": ["BoltzTraP2 interpolated the bands from 826 irreducible k-points. The sums over the Fermi surface are at 300 K, without spin–orbit coupling. The plasma frequency is Drude's, unscreened. All electrons are taken to have one mean free path λ, which isn't calculated. Correlations that make electrons heavier are left out.", "These are the figures of the magnetic order that is given, and can change much with that order.", "The remaining notes are on the crystal's structure and ground state.", "r²SCAN can give a metal moments that are too large, or that the real one lacks, and can choose the wrong order."], "values": {"plasma_frequency_eV": 4.25, "rms_fermi_velocity_1e5_m_per_s": 4.82, "resistivity_times_mean_free_path_1e-16_ohm_m2": 14.3, "lowest_plasma_frequency_eV": 4.09, "highest_plasma_frequency_eV": 4.33, "resistivity_times_mean_free_path_along_best_axis_1e-16_ohm_m2": 13.7, "resistivity_times_mean_free_path_along_worst_axis_1e-16_ohm_m2": 15.8, "spin_polarisation_of_current_percent": -3}, "structure": {"cell": {"a": 5.163, "c": 24.655}, "sites": [["Sc", "3a", 0, 0, 0], ["Hf", "6c", 0, 0, 0.1437], ["Zn", "3b", 0, 0, 0.5], ["Zn", "6c", 0, 0, 0.3349], ["Zn", "18h", 0.1632, 0.8368, 0.2488]], "relaxed_in": "r²SCAN", "starting_structure": "a calculated one from the Alexandria database"}, "ground_state": {"method": "r²SCAN", "program": "dft", "energy_above_hull_meV_per_atom": 3, "magnetic_order": "ferromagnetic"}, "notes_on_the_results": {"notes": ["The plasma frequency is 4.33 eV in the ab plane and 4.09 along c, with a root mean square of 4.25.", "The resistivity times λ is 13.7 × 10⁻¹⁶ Ω m² in the ab plane and 15.8 along c, with a harmonic mean of 14.3.", "The mean plasma frequency is 2.96 eV for the majority spin and 3.06 eV for the minority spin, which add in squares. In these sums the two spins have 0.21 and 0.26 states per eV and atom, with root-mean-square velocities of 4.98 and 4.68 × 10⁵ m/s. With one relaxation time, the current's spin polarisation is 3%, in favour of the minority spin."]}, "run_times": {"this_property": ["r²SCAN single point with band energies, 7 runs (12 atoms, 512 k-points, spin-polarised): from 19 s (bands at 58 k-points) to 73 s (bands at 826 k-points) on 16 vCPUs (AMD EPYC), summing to 5.5 min.", "BoltzTraP2, band interpolation and Boltzmann transport, 4 runs (12 atoms): from 6 s (12 bands, 58 irreducible k-points) to 10 s (12 bands, 826 irreducible k-points) on 4 vCPUs (AMD EPYC), summing to 30 s.", "Together these used 89 vCPU-minutes."]}}